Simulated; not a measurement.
{"formula": "Ca6Sb3As", "space_group": "P2_1/c", "property": "band gap", "method": {"name": "HSE06, without phonons or spin–orbit coupling, but for the values that name the coupling", "program": "dft", "known_error": "In our tests on 150 semiconductors to which it gave 1 to 4 eV, HSE06 missed the measured gap by 0.3 eV on average, and was up to about 1 eV too narrow in ionic ones."}, "notes": ["The change that spin–orbit coupling makes to the gap is from HSE06 made self-consistent with it.", "In our tests on 16 gaps under 4 eV, HSE06 with the coupling was 0.2 eV narrower than measured on average, and it can be 1 eV narrower in an ionic crystal."], "values": {"band_gap_eV": 1.52, "gap_type": "direct", "valence_top_at": "Γ", "conduction_bottom_at": "Γ", "least_direct_gap_eV": 1.52, "band_gap_with_spin_orbit_eV": 1.43, "least_direct_gap_with_spin_orbit_eV": 1.43}, "structure": {"cell": {"a": 7.615, "b": 8.109, "c": 13.138, "beta": 124.8}, "sites": [["Ca", "4e", 0.1299, 0.1819, 0.4367], ["Ca", "4e", 0.2421, 0.701, 0.4237], ["Ca", "4e", 0.4003, 0.073, 0.2574], ["Sb", "2a", 0, 0, 0], ["Sb", "4e", 0.2222, 0.0742, 0.7461], ["As", "2d", 0.5, 0, 0.5]], "relaxed_in": "r²SCAN+rVV10", "starting_structure": "a calculated one from the Alexandria database"}, "ground_state": {"method": "r²SCAN+rVV10", "program": "dft", "energy_above_hull_meV_per_atom": 73, "band_gap_eV": 1.28, "band_gap_with_spin_orbit_eV": 1.21, "magnetic_order": "none"}, "run_times": {"this_property": ["HSE06 single point with band energies (20 atoms, 24 k-points, bands at 6 k-points): 43 s on 32 vCPUs (AMD EPYC).", "HSE06 single point (20 atoms, 8 k-points): 16 s on 16 vCPUs (AMD EPYC).", "HSE06+SOC single point (20 atoms, 8 k-points): 92 s on 32 vCPUs (AMD EPYC).", "Together these used 76 vCPU-minutes."]}}